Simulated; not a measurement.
{"formula": "AgSb2S4", "space_group": "C2/c", "property": "relaxed structure and formation energy", "method": {"name": "r²SCAN", "program": "dft", "known_error": "On compounds other than oxides and halides in our tests, it missed measured formation enthalpies by 0.06 eV per atom and volumes by 1.6% on average. Its competing phases and elements may have used any of our builds. Put on one zero, their energies agreed within 0.13 meV per atom in nine of ten, but about one magnetic run in fifty ended in another state."}, "notes": ["The values with spin–orbit coupling rest on a further run, with no atom moved. All the others leave it out.", "The hull is built from a list of measured and predicted phases of these elements, in the same method. Most of those were relaxed by a learned potential and then loosely by DFT, which in a few left the potential's cell as it was.", "In our tests the cohesive energies of 22 transition metals missed by 0.4 eV per atom on average, and a compound carries its elements' errors in proportion.", "The states at the Fermi level are averaged over about 0.1 eV.", "A label such as Sb1 counts that element's sites, in the structure's order.", "The formation energy is relative to fcc Ag, rhombohedral Sb and orthorhombic S₈.", "Our list of phases has no other structure of this formula, so none was compared."], "values": {"formation_energy_eV_per_atom": -0.178, "energy_above_hull_meV_per_atom": 81, "cohesive_energy_eV_per_atom": 3.0, "band_gap_eV": 0.0, "states_at_fermi_level_per_eV_per_atom": 0.35, "unenhanced_sommerfeld_coefficient_mJ_per_K2_per_mol_of_atoms": 0.82, "density_g_per_cm3": 4.67, "volume_Å3_per_atom": 24.38, "magnetic_order": "none", "formation_energy_with_spin_orbit_eV_per_atom": -0.169, "band_gap_with_spin_orbit_eV": 0.0, "states_at_fermi_level_with_spin_orbit_per_eV_per_atom": 0.35, "dimensions_of_bonding": 3, "is_polar": false, "nearest_neighbours_Å": {"Ag–S": 2.51, "Sb–S": 2.57}, "neighbours": {"Ag": "4 S (1 at 2.51, 2 at 2.52 and 1 at 2.53 Å) [AgS₄ tetrahedron]", "Sb1, Sb3 and Sb4": "6 S at 2.60 to 2.90 Å [SbS₆ octahedron, uneven bonds, angles 83 to 97°]", "Sb2": "6 S (2 at 2.57, 2 at 2.61 and 2 at 2.62 Å) [SbS₆ octahedron]", "S1, S2, S3 and S4": "1 Ag at 2.51 to 2.53 Å and 3 Sb at 2.57 to 2.90 Å"}, "shortest_distances_of_other_pairs_Å": {"Sb–Sb": 3.9}, "lowest_mixture_of_other_formulas": [{"formula": "AgSbS2", "space_group": "C2/c", "share_of_atoms": 0.571, "formation_energy_eV_per_atom": -0.264, "structure_is_from": "the Materials Project"}, {"formula": "Sb2S3", "space_group": "Pnma", "share_of_atoms": 0.357, "formation_energy_eV_per_atom": -0.304, "structure_is_from": "the Materials Project"}, {"formula": "S", "share_of_atoms": 0.071}], "energy_above_that_mixture_meV_per_atom": 81}, "structure": {"cell": {"a": 13.497, "b": 7.881, "c": 13.573, "beta": 108.96}, "sites": [["Ag", "8f", 0.1862, 0.2433, 0.3122], ["Sb", "4a", 0, 0, 0], ["Sb", "4b", 0, 0.5, 0], ["Sb", "4c", 0.25, 0.25, 0], ["Sb", "4e", 0, 0.7432, 0.25], ["S", "8f", 0.1161, 0.2635, 0.6172], ["S", "8f", 0.1171, 0.0242, 0.8679], ["S", "8f", 0.1161, 0.2635, 0.1167], ["S", "8f", 0.1255, 0.4925, 0.3928]], "relaxed_in": "r²SCAN", "before_relaxation": {"source": "a calculated one from the Alexandria database", "space_group": "C2/c", "cell": {"a": 13.623, "b": 7.906, "c": 13.661, "beta": 109.08}, "sites": [["Ag", "8f", 0.1871, 0.2438, 0.3124], ["Sb", "4a", 0, 0, 0], ["Sb", "4b", 0, 0.5, 0], ["Sb", "4c", 0.25, 0.25, 0], ["Sb", "4e", 0, 0.7411, 0.25], ["S", "8f", 0.1166, 0.2599, 0.6195], ["S", "8f", 0.118, 0.0226, 0.8696], ["S", "8f", 0.1189, 0.2586, 0.1169], ["S", "8f", 0.1257, 0.4969, 0.3882]]}}, "notes_on_the_results": {"notes": ["DFT reaches this structure both by itself and after a learned potential has taken the relaxation's first steps. No distortion of lower symmetry was looked for, except any that an order of spins or orbitals brings, so the crystal may be unstable against one.", "Through its 4 S, Ag shares corners with 12 Sb. Through its 6 S, each Sb shares edges with 6 Sb, and corners with 6 Ag.", "No lower state came from starting with parallel spins.", "Its Fermi level lies about 0.6 eV below a gap of about 0.7 eV, with 4 holes between them for every 28 atoms."]}, "run_times": {"relaxation_and_ground_state": ["The learned potential PET-MAD, first guess at the structure, which DFT may not use (28 atoms): 18 s on 4 vCPUs (AMD EPYC).", "r²SCAN single point, 6 runs (28 atoms): from 11 s (63 k-points, light settings) to 34 s (192 k-points) on 16 vCPUs (AMD EPYC), summing to 2.0 min.", "r²SCAN relaxation, 2 runs (28 atoms): 20 s (24 k-points, 8 steps) and 53 s (64 k-points, 11 steps) on 16 vCPUs (AMD EPYC).", "r²SCAN single point with band energies (28 atoms, 64 k-points, bands at 102 k-points): 56 s on 16 vCPUs (AMD EPYC).", "r²SCAN single point with density of states (28 atoms, 30 k-points, 240-point k-mesh for the density of states): 26 s on 16 vCPUs (AMD EPYC).", "r²SCAN+SOC single point with density of states (28 atoms, 30 k-points, 240-point k-mesh for the density of states): 98 s on 16 vCPUs (AMD EPYC).", "Together these used 1.7 vCPU-hours."]}}